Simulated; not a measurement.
{"formula": "Cu3Zn3(AsO4)4", "space_group": "P2_1/c", "property": "magnetic ground state among collinear orders", "method": {"name": "r²SCAN", "program": "dft", "known_error": "On insulators without a U in our tests, it told rightly whether a magnet has a net moment or is an antiferromagnet in 124 of 135, missed measured ordered moments by 0.4 μB on average, and gave an order to 9 of 22 that really have none. Its competing phases and elements may have used any of our builds. Put on one zero, their energies agreed within 0.13 meV per atom in nine of ten, but about one magnetic run in fifty ended in another state."}, "notes": ["The moments are spins alone, and a site's is that within a sphere whose radius is about 0.4 of its atom's shortest bond.", "A label such as Cu1 counts that element's sites, in the structure's order."], "caution": "Some of these results are doubtful; see the notes after them.", "values": {"magnetic_order": "antiferromagnetic", "kind_of_order_is_decided_in_this_method": true, "net_moment_μB_per_formula_unit": 0.0, "site_moments_μB": {"Cu1": [0.67, -0.67], "Cu2": [0.69, -0.69], "O1": [0.06, -0.06], "O4": [0.05, -0.05], "O5": [0.07, -0.07], "O6": [0.04, -0.04]}, "list_of_orders": [{"order": "the ground state's order (spins opposed in none of the Cu1–Cu2 pairs at 3.56 Å, all at 3.60 Å, half of the Cu2–Cu2 pairs at 4.95 Å and all at 6.04 Å)", "energy_meV_per_magnetic_atom": -6.7}, {"order": "spins opposed in none of the Cu1–Cu2 pairs at 3.56 Å, all at 3.60 Å, half of the Cu2–Cu2 pairs at 4.95 Å and none at 6.04 Å", "energy_meV_per_magnetic_atom": -6.6}, {"order": "spins opposed in all of the Cu1–Cu2 pairs at 3.56 Å, all at 3.60 Å, none of the Cu2–Cu2 pairs at 4.95 Å and none at 6.04 Å", "energy_meV_per_magnetic_atom": -5.7}, {"order": "parallel spins", "energy_meV_per_magnetic_atom": 0}]}, "structure": {"cell": {"a": 8.529, "b": 5.085, "c": 15.413, "beta": 111.08}, "sites": [["Cu", "2a", 0, 0, 0], ["Cu", "4e", 0.2918, 0.0053, 0.6222], ["Zn", "2d", 0.5, 0, 0.5], ["Zn", "4e", 0.199, 0.5487, 0.7158], ["As", "4e", 0.085, 0.4947, 0.8979], ["As", "4e", 0.4642, 0.5111, 0.3511], ["O", "4e", 0.0046, 0.7002, 0.3957], ["O", "4e", 0.0712, 0.7134, 0.0912], ["O", "4e", 0.1067, 0.0973, 0.3001], ["O", "4e", 0.2545, 0.0778, 0.4934], ["O", "4e", 0.3119, 0.591, 0.2455], ["O", "4e", 0.3467, 0.1129, 0.1543], ["O", "4e", 0.4057, 0.6802, 0.426], ["O", "4e", 0.4811, 0.1835, 0.3689]], "relaxed_in": "r²SCAN", "starting_structure": "a calculated one from the Materials Project"}, "ground_state": {"method": "r²SCAN", "program": "dft", "energy_above_hull_meV_per_atom": 27}, "notes_on_the_results": {"notes": ["By their coarse meshes of k-points, the list's energies can be several meV off.", "Spins are parallel out to 3.56 Å, and opposed in all of the Cu1–Cu2 pairs at 3.60 Å and in half of the Cu2–Cu2 pairs at 4.95 Å.", "This is the lowest state found from 21 collinear starts. The list's distances and energies, per Cu, are from rougher runs with fewer k-points, on the structure relaxed from parallel spins. With the full k-points, and relaxed only where that promised a gain, this state lies 6.7 meV per Cu below parallel spins. Relaxing this order promised next to no gain, so its structure is the one to which the parallel start relaxed. The list leaves out further states, from −5.6 up.", "Without a U, the gap in r²SCAN of a compound with moments on an open d shell can be several times too narrow."]}}